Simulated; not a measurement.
{"formula": "LaUMoO6", "space_group": "P-31c", "property": "relaxed structure and formation energy", "method": {"name": "r²SCAN+U (U = 1 eV on uranium and 2.7 eV on Mo)", "program": "dft", "known_error": "On oxides and halides of Ce and uranium in our tests, it missed measured formation enthalpies by 0.04 eV per atom on average."}, "notes": ["A learned potential took the relaxation's first steps, and DFT finished it. No distortion of lower symmetry was looked for, except any that an order of spins or orbitals brings, so the crystal may be unstable against one.", "The values with spin–orbit coupling rest on a further run, with no atom moved and the spins started along c. All the others leave it out.", "The hull is built from a list of measured and predicted phases of these elements, in the same method. Most of those were relaxed by a learned potential and then loosely by DFT, which in a few left the potential's cell as it was.", "The energies of the metals with a U, and of O₂, F₂ and Cl₂, each have a shift that is fitted to measured formation enthalpies.", "Our list of phases has no other structure of this formula, so none was compared.", "Uranium has no stable isotope, so this crystal is radioactive.", "Its gap is called direct or indirect in the zone of the magnetic cell, which is twice as large as the crystal's primitive cell and folds its bands.", "The formation energy isn't corrected for spin–orbit coupling.", "The gap in r²SCAN+U may be too narrow, but a U on Mo or W can also open a gap in a crystal that is really a metal.", "r²SCAN+U can choose the wrong magnetic order, or give one to a crystal that really has none."], "caution": "Some of these results are doubtful; see the notes after them.", "values": {"formation_energy_eV_per_atom": -3.073, "energy_above_hull_meV_per_atom": 116, "band_gap_eV": 1.16, "gap_is_direct": true, "least_direct_gap_eV": 1.16, "density_g_per_cm3": 6.89, "volume_Å3_per_atom": 15.23, "magnetic_order": "antiferromagnetic", "kind_of_order_is_decided_in_this_method": true, "net_moment_μB_per_formula_unit": 0.0, "band_gap_with_spin_orbit_eV": 1.04, "dimensions_of_bonding": 3, "is_polar": false, "nearest_neighbours_Å": {"U–O": 2.09, "Mo–O": 2.12, "La–O": 2.45}, "neighbours": {"La": "6 O at 2.45 Å [LaO₆ octahedron]", "U": "6 O at 2.09 Å [UO₆ octahedron, angles 82 to 94°]", "Mo": "6 O at 2.12 Å [MoO₆ octahedron, angles 81 to 95°]", "O": "1 U at 2.09 Å, 1 Mo at 2.12 Å and 1 La at 2.45 Å"}, "shortest_distances_of_other_pairs_Å": {"U–Mo": 3.2}, "lowest_mixture_of_other_formulas": [{"formula": "LaUO4", "space_group": "R-3m", "share_of_atoms": 0.667, "formation_energy_eV_per_atom": -3.758, "structure_is_from": "the Materials Project"}, {"formula": "MoO2", "space_group": "P4_2/mnm", "share_of_atoms": 0.333, "formation_energy_eV_per_atom": -2.052, "structure_is_from": "the Materials Project"}], "energy_above_that_mixture_meV_per_atom": 116}, "structure": {"cell": {"a": 5.539, "c": 10.316}, "sites": [["La", "2b", 0, 0, 0], ["U", "2c", "1/3", "2/3", 0.25], ["Mo", "2d", "2/3", "1/3", 0.25], ["O", "12i", 0.004, 0.3573, 0.1416]], "relaxed_in": "r²SCAN+U (U = 1 eV on uranium and 2.7 eV on Mo)", "before_relaxation": {"source": "a calculated one from the Alexandria database", "space_group": "P-31c", "cell": {"a": 5.586, "c": 10.378}, "sites": [["La", "2b", 0, 0, 0], ["U", "2c", "1/3", "2/3", 0.25], ["Mo", "2d", "2/3", "1/3", 0.25], ["O", "12i", 0.0075, 0.3575, 0.1411]]}}, "notes_on_the_results": {"notes": ["Through its 6 O, La shares corners with 6 U and 6 Mo. Through its 6 O, U shares edges with 3 Mo, and corners with 6 La. Through its 6 O, Mo shares edges with 3 U, and corners with 6 La.", "The formation energy is relative to double hcp La, uranium's fitted energy, Mo's fitted energy and O₂'s fitted energy.", "Occupations of the f and d shells' natural orbitals, out of 1 for each spin, with U = 2.7 eV on Mo and 1 eV on uranium: U, majority 0.32, 0.29, 0.28, 0.14 × 2, 0.12, 0.02 and minority 0.30, 0.29, 0.25, 0.14, 0.12, 0.11, 0.01; Mo, majority 0.95 × 3, 0.30 × 2 and minority 0.26 × 2, 0.11 × 2, 0.10.", "Its band edges weren't searched for again with spin–orbit coupling, so its gap with that may be too wide."]}, "run_times": {"relaxation_and_ground_state": ["The learned potential PET-OMat, first guess at the structure, which DFT may not use (18 atoms): 11 s on 4 vCPUs (Intel Xeon).", "r²SCAN+U single point, 6 runs (18 atoms): from 16 s (48 k-points, light settings) to 56 s (96 k-points, spin-polarised, light settings) on 4 vCPUs (Intel Xeon), summing to 3.8 min.", "r²SCAN+U single point, 7 runs (spin-polarised): from 19 s (36 atoms, 48 k-points, light settings) to 2.1 min (36 atoms, 96 k-points) on 16 vCPUs, summing to 4.2 min.", "r²SCAN+U relaxation (18 atoms, 75 k-points, spin-polarised, 5 steps): 25 s on 16 vCPUs (AMD EPYC).", "r²SCAN+U single point with band energies, 3 runs (36 atoms, spin-polarised): from 20 s (12 k-points, bands at 11 k-points) to 4.4 min (96 k-points, bands at 54 k-points) on 16 vCPUs, summing to 6.6 min.", "r²SCAN+U+SOC single point with band energies (36 atoms, 12 k-points, bands at 11 k-points): 5.9 min on 16 vCPUs (AMD EPYC).", "Together these used 4.8 vCPU-hours."]}}